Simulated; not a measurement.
{"property": "migration barrier of a dopant or an impurity", "host": "La2O3", "host_structure": "hexagonal", "guest": "Zr", "defect": "interstitial Zr", "charge": 2, "unpaired_electrons": 2, "choice_of_charge": "A rough first look in r²SCAN tried the charges +4, +3 and +2. This one was taken as the lowest of those over part of the gap. It needn't be the stable one at a given Fermi level.", "definition": "The highest point of the lowest path that was found on which the guest can travel without end in at least one direction, counted from the defect's lowest form (a form is a relaxed local minimum), at a fixed charge and spin. As for diffusion in equilibrium, the path needn't pass through that form, though a guest that starts there has to get out of it first. The guest may take a host atom's site while that atom stays beside it (within 3.3 Å for the lowest form, unless the path has a lower one, and about 4.7 Å on the way, or 0.3 Å more in the larger cell). It leaves out the energy to form the defect, and any trapping at others.", "method": "Plane-wave PAW DFT in our DFT code, on the host's r²SCAN lattice, with the supercell fixed and all atoms free. Forms were relaxed from many starts and joined by climbing-image elastic bands, in r²SCAN at 420 eV, in 90 sites with one mean-value k-point. The search then went on from its low forms and hops in 240 sites with the Γ point. In all it took 253 relaxations and 241 bands in r²SCAN. r²SCAN's barrier is from single points on the deciding structures, at 520 eV with one mean-value k-point. HSE06's adds to each of those the change from r²SCAN to HSE06 in the 90-site cell, where both relaxed the forms and the bands. HSE06 had no search of its own. The number of unpaired electrons was held, and a path on which it changes could be lower. A charged cell has a uniform background, and no correction, which would nearly cancel in a barrier. There is no zero-point, thermal, spin–orbit or added dispersion term.", "known_errors": "Against measured barriers of interstitials, r²SCAN missed 13 in covalent semiconductors, mostly silicon, by 0.11 eV on average (at worst 0.75 too low); 5 of H, Li and He in TiO₂, SnO₂ and In₂O₃ by 0.42 eV on average (at worst 1.15 too low); and 10 loosely measured ones, most in nitrides, by 0.43 eV on average (at worst 1.15 too low). HSE06 did about as well. None was of a halogen or in HfO₂, ZrO₂ or Al₂O₃, and a measured barrier can include trapping or be along a harder direction. The search can miss a lower form or path. A second one, with other random starts and twice the effort, moved 3 of 97 barriers by over 0.1 eV. VASP, on the same structures, came within 0.02 eV of 18 r²SCAN barriers of closed-shell defects in hosts with a gap, on average, and 0.11 at worst.", "migration_barrier_eV": {"r2SCAN": 1.97, "HSE06": 1.88}, "r2SCAN_barrier_is_for_travel": "within the (0 0 1) plane", "directions": {"about": "These are r²SCAN's as relaxed, and those by extent count from form A. Directions and planes are in the conventional cell, and stand for their equivalents, which together may span more dimensions than one path does. All but the lowest had a lighter search, and so are upper bounds.", "r2SCAN_barriers_by_extent_of_travel_eV": {"within the (0 0 1) plane": 1.97, "in all three dimensions": 2.95}}, "path": {"about": "Structures and energies here are r²SCAN's as relaxed, before the final single points, and energies count from form A. A letter stands for all of a form's copies by symmetry, and a hop may be taken either way. Up to five of the lowest forms are listed, with those on the path. Other atoms than those named may lie well off their sites.", "forms": {"A": {"r2SCAN_energy_eV": 0.0, "is": "Zr between the sites. Nearest to the guest are 7 O at 2.29 to 2.44 Å."}, "B": {"r2SCAN_energy_eV": 1.19, "is": "Zr 1.0 Å from a site of La, with a displaced La atom 3.0 Å from it. Nearest to the guest are 6 O at 2.03 to 2.27 Å."}, "C": {"r2SCAN_energy_eV": 1.57, "is": "Zr 0.4 Å from a site of La, with a displaced La atom 3.0 Å from it. Nearest to the guest are 6 O at 2.07 to 2.37 Å."}, "D": {"r2SCAN_energy_eV": 1.64, "is": "Zr between the sites, with a displaced La atom 3.0 Å from it. Nearest to the guest are 5 O at 2.07 to 2.42 Å."}, "E": {"r2SCAN_energy_eV": 1.68, "is": "Zr between the sites, with a displaced La atom 2.9 Å from it. Nearest to the guest are 6 O at 2.11 to 2.49 Å."}, "F": {"r2SCAN_energy_eV": 1.89, "is": "Zr between the sites. Nearest to the guest are 5 O at 2.06 to 2.38 Å."}, "G": {"r2SCAN_energy_eV": 1.91, "is": "Zr between the sites. Nearest to the guest are 6 O at 2.20 to 2.32 Å."}}, "hops": [{"hop": 1, "between": ["A", "F"], "largest_moves": "Zr by 1.8 Å", "r2SCAN_energies_along_it_eV": [0.0, 0.17, 0.43, 1.34, 1.77, 1.92, 1.89]}, {"hop": 2, "between": ["F", "G"], "largest_moves": "O by 0.8 Å", "r2SCAN_energies_along_it_eV": [1.89, 1.93, 1.97, 1.96, 1.91], "is_the_highest": true}], "a_sequence_of_hops_that_repeats": [1, 2, 2, 1], "at_the_highest_saddle": "Nearest to the guest are 5 O at 2.14 to 2.28 Å."}, "other_spins_with_energies_over_this_lowest_form": [{"unpaired_electrons": 0, "is_a_closed_shell": true, "lowest_form_eV": {"r2SCAN_in_the_smaller_cell": 0.64}, "top_of_its_path_eV": {"r2SCAN_in_the_smaller_cell": 2.19}}], "r2SCAN_as_relaxed_by_sites_in_the_supercell_eV": {"90": 2.09, "240": 1.97, "90, for the larger cell's form and saddle": 2.09}, "structures": {"about": "The cells are the host's r²SCAN ones. The atoms are those within 4.5 Å of the guest, in Å from it, as r²SCAN relaxed them. The saddle needn't lie beside the lowest form.", "space_group": "P-3m1 (164)", "conventional_cell_ang": [[3.936, 0.0, 0.0], [-1.968, 3.408, 0.0], [0.0, 0.0, 6.124]], "supercell_ang": [[15.743, 0.0, 0.0], [-7.872, 13.634, 0.0], [0.0, 0.0, 18.372]], "lowest_form": ["Zr 0.00 0.00 0.00", "O -1.90 -1.10 0.65", "O 1.90 -1.10 0.65", "O 0.00 2.19 0.65", "O 0.00 -2.07 -1.09", "O 1.79 1.03 -1.09", "O -1.79 1.03 -1.09", "O 0.00 0.00 2.44", "La 2.15 1.24 1.53", "La 0.00 -2.49 1.53", "La -2.15 1.24 1.53", "La 2.09 -1.20 -1.97", "La -2.09 -1.20 -1.97", "La 0.00 2.41 -1.97", "O 0.00 0.00 -3.43"], "highest_saddle": ["Zr 0.00 0.00 0.00", "O 1.03 0.40 1.83", "O -0.85 -0.48 -1.96", "O 0.73 2.04 -0.62", "O -2.14 0.42 0.59", "O -0.55 -2.12 0.64", "La -1.07 -0.71 2.49", "La 1.33 0.58 -2.43", "O 2.71 -0.43 -0.74", "La -0.82 -2.86 -1.69", "La 1.08 2.80 1.68", "La -2.93 0.57 -1.72", "La 3.15 -0.61 1.65", "O -1.16 1.78 3.23", "O -0.82 2.06 -3.29", "O 1.41 -1.87 -3.22", "O 1.02 -2.09 3.29", "O -2.86 2.79 -0.93", "O -0.84 3.93 0.91", "La -2.78 2.72 1.51", "La -0.83 3.84 -1.54", "O 1.08 -4.00 -0.91", "O 3.07 -2.84 0.92", "La 1.06 -3.91 1.53", "La 3.03 -2.79 -1.53"]}, "warnings_in_any_run_including_those_set_aside": {"cutoff_below_recommended": "The cutoff of 420 eV is below the recommended 500 eV.", "changed_orbitals": "An atom's p, d or f electrons moved to other orbitals or atoms between two SCF runs.", "lost_moment": "At image 9 and the last end point: An atom or the cell lost its initial magnetic moment.", "changed_spin": "The magnetic moment of an atom or the cell changed by 0.2 Bohr magnetons between two SCF runs.", "neb_electronic_states": "The barrier may be based on energies from two different electronic states.", "neb_end_point": "The last end point is at least 0.013 eV higher than another geometry on the same side of the energy maximum, so the barrier from this end point is underestimated.", "barrier_in_doubt": "The path is highest at an end point, so it has no barrier, to the accuracy of force_tolerance."}, "run_times": ["a first look at one charge, with several r²SCAN relaxations side by side, in our DFT code (91 atoms): 743 s on 16 vCPUs (AMD EPYC).", "a stretch of the search, which is many r²SCAN relaxations and elastic bands, in our DFT code, 16 runs (91 to 241 atoms): 1,641 to 9,274 s each on 16 vCPUs (AMD EPYC).", "r²SCAN single point, in our DFT code, 6 runs (91 atoms): 21 to 50 s each on 16 vCPUs (AMD EPYC).", "a stretch of the search, which is many r²SCAN relaxations and elastic bands, in our DFT code, 5 runs (91 to 241 atoms): 3,976 to 8,411 s each on 32 vCPUs (AMD EPYC).", "r²SCAN single point, at the higher cutoff and on the finer mesh, in our DFT code, 5 runs (241 atoms): 254 to 646 s each on 16 vCPUs (AMD EPYC, Intel Xeon).", "relaxations in r²SCAN and then in HSE06, in our DFT code (91 atoms): 259 s on 16 vCPUs (AMD EPYC).", "elastic bands in r²SCAN and then in HSE06, with their ends' relaxations, in our DFT code, 4 runs (91 atoms): 1,871 to 3,322 s each on 16 vCPUs (AMD EPYC).", "HSE06 single point, in our DFT code (91 atoms): 208 s on 16 vCPUs (AMD EPYC)."]}